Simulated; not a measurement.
{"formula": "Ca2La6CoRu", "space_group": "Fm-3m", "property": "optical response and colour of a metal", "method": {"name": "r²SCAN", "program": "dft", "known_error": "In our tests on 21 metals, its reflectance near 633 nm missed the measured one by 4 percentage points in the median, but by 19 to 28 in copper, TiN and AuAl₂, and in an earlier test by 38 in VN."}, "notes": ["The spectrum is that of independent particles, without local fields or spin–orbit coupling. The free electrons' damping isn't calculated, but taken as 0.1 eV. The transitions between bands are smeared by 0.1 eV, and their lifetimes, which would smooth peaks and dips, are left out.", "A reflectance is a flat surface's at normal incidence, and the colour is that of its mirror reflection in daylight. They and ε are means over polarisations. The film is free-standing and has that mean ε, and the sunlight is AM1.5G. The sphere is far smaller than the wavelength, and a value for a range is a mean over photon energy. The dip is the lowest clear local minimum from 390 to 750 nm, and its place is only rough.", "These are the figures of the magnetic order that is given, and can change much with that order. The plasma energy and colour can be far off if the moments are false. r²SCAN misplaces the f levels of La, so the transitions from or to them are unreliable.", "The lowest plasmon is taken as the first energy at which ε₁ rises through zero with an ε₂ under 2, or under 5 if that zero is sharp. The strongest peak of energy loss can lie far higher. Over 8 eV ε₁ often grazes zero, so the plasmon can be many eV wide, and another zero could have counted. Its energy hasn't been tested against measurement.", "The remaining notes are on the crystal's structure and ground state.", "r²SCAN puts the magnetic metals Cr, Fe and Co too low in energy beside many of their compounds, so one that has been made can seem unstable, most of all where that element is among its competing phases."], "caution": "The crystal's structure or ground state is in some doubt; see the notes after the results.", "values": {"unscreened_plasma_energy_of_free_electrons_eV": 2.58, "lowest_plasmon_eV": 9.84, "interband_onset_eV": null, "reflectance_percent": {"450 nm": 53, "550 nm": 52, "633 nm": 50, "650 nm": 51}, "permittivity_at_633_nm": {"ε1": -1.5, "ε2": 14}, "dip_in_reflectance": {"wavelength_nm": 630, "reflectance_percent": 50}, "interband_ε2": {"0.5 eV": 84, "0.75 eV": 52, "1 eV": 32, "1.25 eV": 24, "1.5 eV": 18, "2 eV": 15, "3 eV": 11, "5 eV": 3.6}, "plasmonic_quality_−ε1/ε2_at_633_nm": 0.11, "colour_CIELAB": {"L*": 78, "a*": -1, "b*": -1, "C*": 1}, "sunlight_absorbed_by_an_opaque_piece_percent": 40, "daylight_through_a_10_nm_film_percent": 29, "absorption_of_a_small_sphere_in_water_um2_per_um3": {"400 to 700 nm": 20, "700 to 1350 nm": 6.6}, "mean_interband_ε2_from_800_to_2500_nm": 39}, "structure": {"cell": {"a": 11.217}, "sites": [["Ca", "8c", 0.25, 0.25, 0.25], ["La", "24e", 0.2476, 0, 0], ["Co", "4a", 0, 0, 0], ["Ru", "4b", 0.5, 0.5, 0.5]], "relaxed_in": "r²SCAN", "starting_structure": "a calculated one from the Alexandria database"}, "ground_state": {"method": "r²SCAN", "program": "dft", "energy_above_hull_meV_per_atom": 66, "magnetic_order": "ferromagnetic"}, "notes_on_the_results": {"notes": ["With the transitions between bands, the lowest plasmon lies at 9.84 eV, where the mean ε₁ rises through zero and ε₂, with the free electrons' part, is 0.42.", "Up to 8 eV, the mean ε₂ of the transitions between bands has a local peak of 4.3 at 6.3 eV. It is already over 1 at 0.3 eV, the lowest energy that is looked at, so no onset is given. A clear window, in which it stays under 1 just above the plasmon, is looked for only where the plasmon lies under 5 eV.", "The absorption of a small sphere of it in water has no strong, clear peak between 0.5 and 5 eV, but rises to 148 μm² per μm³ by 5 eV. The sphere's plasmon needs ε₁ near −3.5 and a small ε₂.", "The remaining notes are on the crystal's structure and ground state.", "DFT often gives a metal weak moments that the real one lacks, so this one's may not be real."]}, "run_times": {"this_property": ["r²SCAN single point with independent-particle optics (10 atoms, 7×7×7 k-mesh, 248 bands, k·p interpolation between the k-points, spin-polarised): 4.9 min on 4 vCPUs (AMD EPYC)."]}}